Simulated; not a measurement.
{"formula": "C26H46O4", "space_group": "P-1", "property": "band gap", "method": {"name": "HSE06, without phonons or spin–orbit coupling, but for the values that name the coupling", "program": "dft", "known_error": "In our tests on crystals of molecules or rare-gas atoms, HSE06's gap was 2 to 4.6 eV narrower than our G₀W₀'s and 3.8 narrower than one measured band gap, though 0.3 above one edge of absorption."}, "notes": ["Coordinates of k are in the reciprocal axes of the conventional cell."], "structure": {"cell": {"a": 6.396, "b": 8.581, "c": 11.227, "alpha": 106.98, "beta": 91.86, "gamma": 95.55}, "sites": [["C", "2i", 0.01, 0.4268, 0.301], ["C", "2i", 0.015, 0.2431, 0.8689], ["C", "2i", 0.1488, 0.1929, 0.9633], ["C", "2i", 0.1832, 0.8751, 0.1797], ["C", "2i", 0.1938, 0.6808, 0.7474], ["C", "2i", 0.2924, 0.1998, 0.531], ["C", "2i", 0.3069, 0.4305, 0.4374], ["C", "2i", 0.3114, -0.0004, 0.6326], ["C", "2i", 0.3205, 0.6254, 0.8415], ["C", "2i", 0.3484, 0.3089, 0.0128], ["C", "2i", 0.4013, 0.3557, 0.5172], ["C", "2i", 0.4054, 0.5738, 0.4204], ["C", "2i", 0.4776, 0.2606, 0.11], ["H", "2i", 0.0185, 0.449, 0.6454], ["H", "2i", 0.028, 0.6331, 0.0877], ["H", "2i", 0.0541, 0.1837, 0.0413], ["H", "2i", 0.1078, 0.4358, 0.2242], ["H", "2i", 0.1106, 0.2526, 0.7916], ["H", "2i", 0.1442, 0.9995, 0.2241], ["H", "2i", 0.1276, 0.2145, 0.5536], ["H", "2i", 0.1565, 0.8061, 0.7906], ["H", "2i", 0.1466, 0.0027, 0.6565], ["H", "2i", 0.1915, 0.0688, 0.9201], ["H", "2i", 0.2253, 0.6209, 0.9202], ["H", "2i", 0.2775, 0.8385, 0.2478], ["H", "2i", 0.2823, 0.8815, 0.1033], ["H", "2i", 0.2881, 0.6835, 0.6683], ["H", "2i", 0.2849, 0.1016, 0.4415], ["H", "2i", 0.3187, 0.903, 0.5443], ["H", "2i", 0.3076, 0.4342, 0.0533], ["H", "2i", 0.335, 0.6328, 0.3586], ["H", "2i", 0.359, 0.5003, 0.7988], ["H", "2i", 0.4029, 0.9721, 0.706], ["H", "2i", 0.3818, 0.257, 0.1887], ["H", "2i", 0.4447, 0.3136, 0.9346], ["H", "2i", 0.4829, 0.8651, 0.9303], ["O", "2i", 0.118, 0.3529, 0.38], ["O", "2i", 0.4003, 0.1533, 0.6245]], "relaxed_in": "r²SCAN+rVV10", "starting_structure": "a measured one from the Crystallography Open Database"}, "values": {"band_gap_eV": 4.55, "gap_type": "indirect", "valence_top_at": "zone-boundary point k = (0, 0, 0.5)", "conduction_bottom_at": "zone-boundary point k = (0.5, −0.5, 0)", "least_direct_gap_eV": 4.64, "least_direct_gap_at": "zone-boundary point k = (0.5, −0.5, 0)", "band_gap_with_spin_orbit_eV": 4.55}, "ground_state": {"method": "r²SCAN+rVV10", "program": "dft", "energy_above_hull_meV_per_atom": 111, "band_gap_eV": 3.71, "magnetic_order": "none"}, "notes_on_the_results": {"notes": ["Spin–orbit coupling doesn't change the gap in r²SCAN on this structure, and so is taken not to change HSE06's.", "The remaining notes are on the crystal's structure and ground state.", "Its volume ends 10% smaller than in the measured structure from which it began. The calculation leaves out thermal and zero-point expansion."]}, "run_times": {"this_property": ["HSE06 single point with band energies (76 atoms, 12 k-points, bands at 6 k-points): 19 s on 16 vCPUs (AMD EPYC).", "r²SCAN single point, 2 runs (76 atoms): 8 s (24 k-points) and 11 s (72 k-points) on 16 vCPUs (AMD EPYC).", "r²SCAN single point with band energies, 2 runs (76 atoms, 24 k-points): 14 s (bands at 29 k-points) and 19 s (bands at 82 k-points) on 16 vCPUs (AMD EPYC).", "r²SCAN+SOC single point with band energies (76 atoms, 24 k-points, with a search for the band edges over many further k-points): 18 s on 16 vCPUs (AMD EPYC).", "Together these used 24 vCPU-minutes.", "Of these, the runs added for a study of the band edges with spin–orbit coupling (methods run: r²SCAN, r²SCAN+SOC) used 19 vCPU-minutes.", "A calculation may also rest on runs that weren't added for it."]}}